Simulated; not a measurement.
{"formula": "AgCu2TeS", "space_group": "P2_1/m", "property": "band gap", "method": {"name": "HSE06, without phonons or spin–orbit coupling, but for the values that name the coupling", "program": "dft", "known_error": "In our tests HSE06 closed several narrow gaps, of up to 0.3 eV, and an optical one of 0.75 eV. A zero can also be false where the real crystal has a lower symmetry."}, "notes": ["The calculation keeps the crystal's symmetry, so it could miss a gap that needs orbitals or charges to order, or atoms to pair."], "values": {"band_gap_eV": 0.0, "band_gap_with_spin_orbit_eV": 0.0}, "structure": {"cell": {"a": 6.098, "b": 3.982, "c": 7.896, "beta": 91.88}, "sites": [["Ag", "2e", 0.1434, 0.25, 0.3661], ["Cu", "2e", 0.4934, 0.25, 0.6232], ["Cu", "2e", 0.5001, 0.25, 0.1427], ["Te", "2e", 0.7765, 0.25, 0.8975], ["S", "2e", 0.7246, 0.25, 0.3821]], "relaxed_in": "r²SCAN", "starting_structure": "a calculated one from the Alexandria database"}, "ground_state": {"method": "r²SCAN", "program": "dft", "energy_above_hull_meV_per_atom": 65, "band_gap_eV": 0.0, "band_gap_with_spin_orbit_eV": 0.0, "magnetic_order": "none"}, "notes_on_the_results": {"notes": ["When HSE06 is made self-consistent with spin–orbit coupling, there is still no gap."]}, "run_times": {"this_property": ["HSE06 single point with band energies (10 atoms, 105 k-points, bands at 12 k-points): 43 s on 16 vCPUs (AMD EPYC).", "HSE06 single point (10 atoms, 105 k-points): 25 s on 16 vCPUs (AMD EPYC).", "r²SCAN+SOC single point with band energies (10 atoms, 144 k-points, with a search for the band edges over many further k-points): 21 s on 16 vCPUs (AMD EPYC).", "HSE06+SOC single point with band energies (10 atoms, 105 k-points, bands at 2 k-points): 6.1 min on 32 vCPUs (Intel Xeon).", "Together these used 3.6 vCPU-hours."]}}